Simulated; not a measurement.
{"formula": "La4V5Si4O22", "space_group": "C2/m", "property": "relaxed structure and formation energy", "method": {"name": "r²SCAN", "program": "dft", "known_error": "On oxides and halides in our tests, it missed measured formation enthalpies by 0.07 eV per atom and volumes by 1% on average. Its competing phases and elements may have used any of our builds. Put on one zero, their energies agreed within 0.13 meV per atom in nine of ten, but about one magnetic run in fifty ended in another state."}, "notes": ["A learned potential took the relaxation's first steps, and DFT finished it. No distortion of lower symmetry was looked for, except any that an order of spins or orbitals brings, so the crystal may be unstable against one.", "The hull is built from a list of measured and predicted phases of these elements, in the same method. Most of those were relaxed by a learned potential and then loosely by DFT, which in a few left the potential's cell as it was.", "In our tests the cohesive energies of 22 transition metals missed by 0.4 eV per atom on average, and a compound carries its elements' errors in proportion.", "The states at the Fermi level are averaged over about 0.1 eV.", "A label such as La1 counts that element's sites, in the structure's order.", "Our list of phases has no other structure of this formula, so none was compared.", "Without a U, r²SCAN can turn an insulating oxide or halide with moments into a metal.", "r²SCAN can give a metal moments that are too large, or that the real one lacks, and can choose the wrong order."], "caution": "Some of these results are doubtful; see the notes after them.", "values": {"formation_energy_eV_per_atom": -3.19, "energy_above_hull_meV_per_atom": 0, "cohesive_energy_eV_per_atom": 6.63, "band_gap_eV": 0.0, "states_at_fermi_level_per_eV_per_atom": 0.16, "unenhanced_sommerfeld_coefficient_mJ_per_K2_per_mol_of_atoms": 0.38, "density_g_per_cm3": 5.1, "volume_Å3_per_atom": 11.85, "magnetic_order": "ferrimagnetic", "kind_of_order_is_decided_in_this_method": false, "net_moment_μB_per_formula_unit": 4.99, "dimensions_of_bonding": 3, "is_polar": false, "nearest_neighbours_Å": {"Si–O": 1.59, "V–O": 1.96, "La–O": 2.43}, "neighbours": {"La1": "8 O at 2.43 to 2.78 Å [2 more O at 3.11 Å]", "La2": "10 O at 2.45 to 3.00 Å", "V1, V2 and V4": "6 O at 1.96 to 2.04 Å [VO₆ octahedron, angles 87 to 93°]", "V3": "6 O (2 at 1.96 and 4 at 2.07 Å) [VO₆ octahedron, angles 81 to 99°]", "Si1 and Si2": "4 O at 1.59 to 1.64 Å [SiO₄ tetrahedron, angles 102 to 116°]", "O1": "1 Si at 1.60 Å, 1 V at 1.96 Å (Si–O–V 147°) and 2 La at 3.00 Å", "O2 and O5": "3 V at 1.96 to 2.01 Å and 1 La at 2.62 to 2.78 Å", "O3": "2 Si at 1.62 and 1.63 Å (177° apart)", "O4": "1 Si at 1.59 Å and 2 La at 2.52 and 2.53 Å", "O6": "2 V at 1.99 and 2.00 Å (89° apart) and 2 La at 2.43 and 2.45 Å", "O7 and O8": "1 Si at 1.62 to 1.64 Å, 1 V at 2.04 to 2.07 Å (Si–O–V 126 to 137°) and 2 La at 2.53 to 2.73 Å"}, "shortest_distances_of_other_pairs_Å": {"V–V": 2.8, "La–V": 3.13, "Si–Si": 3.24, "V–Si": 3.27, "La–Si": 3.3, "La–La": 3.87}, "lowest_mixture_of_other_formulas": [{"formula": "La2Si2O7", "space_group": "P-1", "share_of_atoms": 0.629, "formation_energy_eV_per_atom": -3.49, "structure_is_from": "the Materials Project"}, {"formula": "V3O5", "space_group": "C2/c", "share_of_atoms": 0.229, "formation_energy_eV_per_atom": -2.672, "structure_is_from": "the Materials Project"}, {"formula": "V2O3", "space_group": "C2/c", "share_of_atoms": 0.143, "formation_energy_eV_per_atom": -2.653, "structure_is_from": "the Materials Project"}], "energy_above_that_mixture_meV_per_atom": -7}, "structure": {"cell": {"a": 13.492, "b": 5.606, "c": 11.154, "beta": 100.53}, "sites": [["La", "4i", 0.1425, 0, 0.2586], ["La", "4i", 0.4283, 0, 0.2518], ["V", "2a", 0, 0, 0], ["V", "2b", 0, 0.5, 0], ["V", "2c", 0, 0, 0.5], ["V", "4e", 0.25, 0.25, 0], ["Si", "4i", 0.2043, 0, 0.731], ["Si", "4i", 0.3615, 0, 0.543], ["O", "4i", 0.0903, 0, 0.6589], ["O", "4i", 0.1504, 0, 0.0116], ["O", "4i", 0.285, 0, 0.6405], ["O", "4i", 0.3096, 0, 0.4033], ["O", "4i", 0.3542, 0, 0.0172], ["O", "8j", 0.0207, 0.2516, 0.1292], ["O", "8j", 0.0695, 0.2633, 0.4156], ["O", "8j", 0.225, 0.2387, 0.8138]], "relaxed_in": "r²SCAN", "before_relaxation": {"source": "a calculated one from the Materials Project", "space_group": "C2/m", "cell": {"a": 13.628, "b": 5.731, "c": 11.236, "beta": 100.61}, "sites": [["La", "4i", 0.1435, 0, 0.2573], ["La", "4i", 0.4272, 0, 0.2522], ["V", "2a", 0, 0, 0], ["V", "2b", 0, 0.5, 0], ["V", "2c", 0, 0, 0.5], ["V", "4e", 0.25, 0.25, 0], ["Si", "4i", 0.2042, 0, 0.7295], ["Si", "4i", 0.3618, 0, 0.543], ["O", "4i", 0.0893, 0, 0.6605], ["O", "4i", 0.1503, 0, 0.0148], ["O", "4i", 0.2824, 0, 0.6364], ["O", "4i", 0.3111, 0, 0.4021], ["O", "4i", 0.3574, 0, 0.0246], ["O", "8j", 0.0224, 0.2595, 0.1294], ["O", "8j", 0.0699, 0.2649, 0.414], ["O", "8j", 0.2257, 0.2371, 0.8117]]}}, "notes_on_the_results": {"notes": ["In r²SCAN+U the crystal comes out ferromagnetic instead.", "Through its 8 O, La1 shares faces with 1 La and 1 V, edges with 2 La and 3 V, and corners with 2 V and 5 Si. Through its 10 O, La2 shares faces with 1 La and 1 V, edges with 2 La, 4 V and 3 Si, and corners with 2 La, 2 V and 1 Si. Through their 6 O, V1 and V2 each share faces with 2 La, edges with 2 V, and corners with 4 La and 4 V (V–O–V 133 to 134°). Through its 6 O, V3 shares edges with 6 La, and corners with 6 Si. Through its 6 O, V4 shares edges with 4 La and 2 V, and corners with 4 V (V–O–V 133 to 134°) and 2 Si. Through its 4 O, Si1 shares edges with 2 La, and corners with 2 La, 3 V and 1 Si (Si–O–Si 177°). Through its 4 O, Si2 shares an edge with 1 La, and corners with 4 La, 2 V and 1 Si (Si–O–Si 177°).", "The formation energy is relative to double hcp La, bcc V, diamond Si and O₂ molecules.", "The relaxed crystal is itself among the listed phases, one from the Materials Project, and the Materials Project or the COD lists a sample in its space group.", "The magnetic order is undecided, since the lowest states are too close to rank with confidence."]}, "run_times": {"relaxation_and_ground_state": ["The learned potential PET-OMat, first guess at the structure, which DFT may not use (35 atoms): 13 s on 4 vCPUs (AMD EPYC).", "r²SCAN single point (35 atoms, 24 k-points, spin-polarised): 82 s on 4 vCPUs (Intel Xeon Platinum 8488C).", "r²SCAN single point (35 atoms, 240 k-points, spin-polarised): 1.9 min on 16 vCPUs (Intel Xeon 6975P-C).", "r²SCAN relaxation (35 atoms, 98 k-points, spin-polarised, 9 steps): 2.3 min on 16 vCPUs (Intel Xeon).", "r²SCAN single point, 35 runs: from 11 s (35 atoms, 72 k-points, light settings) to 4.7 min (70 atoms, 60 k-points, spin-polarised) on 16 vCPUs (AMD EPYC), summing to 36 min.", "r²SCAN relaxation, 3 runs (spin-polarised): from 2.0 min (35 atoms, 240 k-points, 6 steps) to 7.3 min (70 atoms, 24 k-points, 11 steps) on 16 vCPUs (AMD EPYC), summing to 16 min.", "r²SCAN single point with band energies, 2 runs (35 atoms, 240 k-points, spin-polarised): 1.9 min (bands at 10 k-points) and 2.0 min (bands at 164 k-points) on 16 vCPUs (AMD EPYC).", "Together these used 16 vCPU-hours."]}}